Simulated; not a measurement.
{"guest": "C", "face": "Rh(111)", "about": "C on the face and between the atoms under it. That bears on whether it gathers at the face of a growing film of Rh, or is buried in it. The face was cut from the crystal with a = 3.81 Å. In r²SCAN+rVV10 a thinner clean slab has a lower magnetic state, which isn't used.", "coverage": "1 C atom in the cell, or 1.8 on each nm²", "method": "Plane-wave PAW DFT in VASP 6.6.1, with its usual datasets at 450 eV. rev-vdW-DF2 made the structures, from the proposals of the learned potential PET-MAD. RPBE, BEEF-vdW and r²SCAN+rVV10 are single points on those, with all lengths scaled to each one's own lattice. The face is an ideal one, in a small cell with no other defect, and energies are electronic unless they say otherwise. The slab is Rh54, 10.9 Å thick with its lowest 18 atoms held, in a cell of 0.56 nm² by 24.5 Å. Its k-mesh is 3×3 for structures and 4×4 shifted for energies, which are extrapolated from a Gaussian smearing of 0.2 eV, and have a dipole correction. The slab's runs have no spin, and each state was tested for a magnet from one start in rev-vdW-DF2. Against rev-vdW-DF2's, lengths are +1.2% in RPBE, +1.2% in BEEF-vdW, -0.3% in r²SCAN+rVV10. A depth is measured from the surface that a ball of radius 4 Å traces as it rolls over the film's nuclei. An atom is on the face where that is negative, shallow down to 2.15 Å, and deep from there to 4.3 Å.", "search": "PET-MAD relaxed 66 starts of the atom, on the face and under it, and found 10 minima that leave the other atoms on their sites. DFT relaxed the lowest few of each zone. A zone's state is the lowest that ended there. Any structure in which whole planes of the film had slid was set aside, even if lower, since these values are for the unfaulted film. PET-MAD then tried 22 bands between near minima, and 48 pushes of the atom. A top is the highest saddle that DFT converged on the lowest route that was found between two states, and was followed down on both sides. A route may begin at any site on the face whose depth is less than −0.8 Å, since moves along the face are taken to be easier. A lower state or route may exist, and a hop this near the face needn't have the bulk's barrier.", "known_errors": ["Our check against measurements, mostly quoted ones, had only lone atoms in pure metals, with no halogen and only two on a lattice site. It added the interstitials' zero-point energies. For the deepest H's energy against the enthalpy of solution in the bulk, in 14 cases (H), rev-vdW-DF2 was off by a mean 0.11 eV (24% of their mean size), and by 21% in the changes between them, which met our mark. The first figure is 42% in RPBE, 52% in BEEF-vdW and 23% in r²SCAN+rVV10. For the face's state against the deepest, beside the enthalpy of segregation, in 15 cases (C, S, Si and H), rev-vdW-DF2 was off by a mean 0.29 eV (23% of their mean size), and by 56% in the changes between them, which missed our mark. The first figure is 25% in RPBE, 25% in BEEF-vdW and 30% in r²SCAN+rVV10. Those on a lattice site were off by 0.70 eV (50%) and 0.75 eV (79%), against measurements that we had marked beforehand as weak.", "For the barriers against measured ones, most of which are of diffusion in the bulk and were set beside the inner hop's, in 15 cases (C, H, N and O), rev-vdW-DF2 was off by a mean 0.24 eV (18% of their mean size), and by 34% in the changes between them, which missed our mark. The first figure is 17% in RPBE, 19% in BEEF-vdW and 19% in r²SCAN+rVV10.", "In random samples, the differences between a case's states and tops moved by a mean 0.01 eV (1% of their mean size) and at most 0.10 eV, in 174 cases, with two more k-points each way in rev-vdW-DF2. Lone atoms' formation energies then moved by a mean 0.01 eV (1% of their mean size) and at most 0.14 eV, in 171 cases. The Bader charges' grid wasn't tested.", "Our DFT code, a second code with its own datasets, differed on the energies between states and tops by a mean 0.02 eV (1% of their mean size) and at most 0.14 eV, in 122 cases, and in r²SCAN+rVV10 by a mean 0.02 eV (1% of their mean size) and at most 0.15 eV, in 122 cases. It didn't repeat the formation energies.", "On lattice sites, a larger slab moved those differences in rev-vdW-DF2 by a mean 0.11 eV (13% of their mean size) and at most 0.53 eV, in 18 cases, and the formation energies by a mean 0.09 eV (5% of their mean size) and at most 0.59 eV, in 20 cases.", "Between the atoms, a larger slab moved those differences in rev-vdW-DF2 by a mean 0.08 eV (4% of their mean size) and at most 0.37 eV, in 9 cases, and the formation energies by a mean 0.05 eV (4% of their mean size) and at most 0.20 eV, in 9 cases.", "With three times the starts, on the same potential, 1 of 119 states and 1 of 15 tops were new or over 0.05 eV lower."], "states": {"on the face": {"formation_energy_eV": {"from": "CH4 less 2 H2, in the gas", "rev-vdW-DF2": 1.38, "RPBE": 1.67, "BEEF-vdW": 1.53, "r²SCAN+rVV10": 1.48, "range": "0.29 eV, 19% of their mean size", "signs": "agree"}, "in_rev-vdW-DF2": {"depth_Å": -1.29, "height_over_the_clean_face's_outermost_atoms_Å": 1.03, "nearest_neighbours_Å": {"Rh": [1.89, 1.89, 1.9]}, "bader_charge_e": -0.36, "largest_move_of_a_film_atom_Å": 0.1, "strain_energy_of_the_film_without_its_guests_on_the_structures_mesh_eV": 0.18, "wavenumbers_cm-1": "509 512 560", "it_and_its_neighbours_Å": "C 0.00 0.00 1.03; Rh 1.41 -0.82 0.07; Rh -1.41 -0.82 0.07; Rh 0.00 1.63 0.07"}}, "shallow": {"formation_energy_eV": {"from": "CH4 less 2 H2, in the gas", "rev-vdW-DF2": 1.63, "RPBE": 1.95, "BEEF-vdW": 1.75, "r²SCAN+rVV10": 1.82, "range": "0.32 eV, 18% of their mean size", "signs": "agree"}, "energy_over_that_on_the_face_eV": {"rev-vdW-DF2": 0.25, "RPBE": 0.28, "BEEF-vdW": 0.22, "r²SCAN+rVV10": 0.34, "range": "0.12 eV, 44% of their mean size", "signs": "agree"}, "in_rev-vdW-DF2": {"depth_Å": 0.74, "height_over_the_clean_face's_outermost_atoms_Å": -0.89, "nearest_neighbours_Å": {"Rh": [1.97, 1.97, 1.98, 2.06, 2.06, 2.06]}, "bader_charge_e": -0.48, "largest_move_of_a_film_atom_Å": 0.21, "strain_energy_of_the_film_without_its_guests_on_the_structures_mesh_eV": 0.67, "wavenumbers_cm-1": "505 510 534", "it_and_its_neighbours_Å": "C 0.00 0.00 -0.89; Rh 0.00 -1.66 0.18; Rh 1.44 0.83 0.18; Rh -1.44 0.83 0.18; Rh 1.39 -0.80 -2.18; Rh -1.39 -0.80 -2.18; Rh 0.00 1.60 -2.18"}}, "deep": {"formation_energy_eV": {"from": "CH4 less 2 H2, in the gas", "rev-vdW-DF2": 2.06, "RPBE": 2.34, "BEEF-vdW": 2.14, "r²SCAN+rVV10": 2.29, "range": "0.28 eV, 13% of their mean size", "signs": "agree"}, "energy_over_that_on_the_face_eV": {"rev-vdW-DF2": 0.68, "RPBE": 0.67, "BEEF-vdW": 0.61, "r²SCAN+rVV10": 0.81, "range": "0.20 eV, 29% of their mean size", "signs": "agree"}, "in_rev-vdW-DF2": {"depth_Å": 3.19, "height_over_the_clean_face's_outermost_atoms_Å": -3.22, "nearest_neighbours_Å": {"Rh": [2.0, 2.0, 2.0, 2.01, 2.01, 2.01]}, "bader_charge_e": -0.51, "largest_move_of_a_film_atom_Å": 0.14, "strain_energy_of_the_film_without_its_guests_on_the_structures_mesh_eV": 0.59, "wavenumbers_cm-1": "571 571 584", "it_and_its_neighbours_Å": "C 0.00 0.00 -3.22; Rh 1.41 -0.82 -4.37; Rh -1.41 -0.82 -4.37; Rh 0.00 1.63 -4.37; Rh 1.40 0.81 -2.04; Rh 0.00 -1.62 -2.04; Rh -1.40 0.81 -2.04"}}}, "barriers": {"rates": "By transition-state theory for one atom, at kT/h over the highest in free energy of the top and the two states, with no tunnelling or count of equivalent paths. Only that atom vibrates, harmonically and as in rev-vdW-DF2, with modes under 50 cm⁻¹ raised to that. At a top it has the two modes across its own motion.", "°C": [200, 300, 400], "from the face to the shallow state": {"route": "PET-MAD's route has 2 saddles, of which DFT tried the highest 2. DFT tried the tops of 2 routes.", "inward": {"barrier_eV": {"rev-vdW-DF2": 1.11, "RPBE": 0.99, "BEEF-vdW": 0.96, "r²SCAN+rVV10": 1.13, "range": "0.17 eV, 16% of their mean size"}, "rev-vdW-DF2_zero_point_change_to_the_top_eV": -0.01, "rev-vdW-DF2_prefactor_at_300_°C_per_s": "7.1e+12", "log10_rate_constant_per_s": {"rev-vdW-DF2": [1.2, 3.2, 4.7], "RPBE": [2.4, 4.3, 5.6], "BEEF-vdW": [2.7, 4.5, 5.8], "r²SCAN+rVV10": [1.0, 3.1, 4.5], "range": [1.7, 1.4, 1.3]}}, "outward": {"barrier_eV": {"rev-vdW-DF2": 0.86, "RPBE": 0.71, "BEEF-vdW": 0.74, "r²SCAN+rVV10": 0.79, "range": "0.15 eV, 19% of their mean size"}, "rev-vdW-DF2_zero_point_change_to_the_top_eV": -0.01, "rev-vdW-DF2_prefactor_at_300_°C_per_s": "6.9e+12", "log10_rate_constant_per_s": {"rev-vdW-DF2": [3.8, 5.4, 6.5], "RPBE": [5.4, 6.7, 7.7], "BEEF-vdW": [5.0, 6.4, 7.4], "r²SCAN+rVV10": [4.6, 6.0, 7.1], "range": [1.6, 1.3, 1.2]}}, "top_in_rev-vdW-DF2": {"depth_Å": -0.46, "height_over_the_clean_face's_outermost_atoms_Å": 0.44, "nearest_neighbours_Å": {"Rh": [1.79, 1.89, 1.89]}, "bader_charge_e": -0.37, "largest_move_of_a_film_atom_Å": 1.15, "strain_energy_of_the_film_without_its_guests_on_the_structures_mesh_eV": 1.99, "wavenumbers_cm-1": "559 828", "it_and_its_neighbours_Å": "C 0.00 0.00 0.44; Rh 0.00 1.68 1.06; Rh 1.45 -1.12 0.00; Rh -1.45 -1.12 0.00"}, "minima_on_its_two_sides_in_rev-vdW-DF2": {"outer": {"is": "on the face", "depth_Å": -1.29, "eV_against_the_top_on_the_structures_mesh": -1.1}, "inner": {"is": "shallow", "depth_Å": 0.25, "eV_against_the_top_on_the_structures_mesh": -0.19}}}, "from the shallow state to the deep state": {"route": "PET-MAD's route has 2 saddles, of which DFT tried the highest 1.", "inward": {"barrier_eV": {"rev-vdW-DF2": 2.6, "RPBE": 2.38, "BEEF-vdW": 2.35, "r²SCAN+rVV10": 2.67, "range": "0.32 eV, 13% of their mean size"}, "rev-vdW-DF2_zero_point_change_to_the_top_eV": 0.01, "rev-vdW-DF2_prefactor_at_300_°C_per_s": "6.0e+12", "log10_rate_constant_per_s": {"rev-vdW-DF2": [-15.1, -10.2, -6.8], "RPBE": [-12.7, -8.2, -5.1], "BEEF-vdW": [-12.4, -8.0, -4.9], "r²SCAN+rVV10": [-15.8, -10.8, -7.3], "range": [3.4, 2.8, 2.4]}}, "outward": {"barrier_eV": {"rev-vdW-DF2": 2.18, "RPBE": 1.99, "BEEF-vdW": 1.96, "r²SCAN+rVV10": 2.2, "range": "0.24 eV, 12% of their mean size"}, "rev-vdW-DF2_zero_point_change_to_the_top_eV": 0.0, "rev-vdW-DF2_prefactor_at_300_°C_per_s": "6.9e+12", "log10_rate_constant_per_s": {"rev-vdW-DF2": [-10.3, -6.3, -3.4], "RPBE": [-8.3, -4.6, -2.0], "BEEF-vdW": [-8.1, -4.4, -1.8], "r²SCAN+rVV10": [-10.6, -6.5, -3.6], "range": [2.5, 2.1, 1.8]}}, "top_in_rev-vdW-DF2": {"depth_Å": 2.1, "height_over_the_clean_face's_outermost_atoms_Å": -2.25, "nearest_neighbours_Å": {"Rh": [1.81, 1.81, 1.81, 2.18]}, "bader_charge_e": -0.35, "largest_move_of_a_film_atom_Å": 0.26, "strain_energy_of_the_film_without_its_guests_on_the_structures_mesh_eV": 1.39, "wavenumbers_cm-1": "831 832", "it_and_its_neighbours_Å": "C 0.00 0.00 -2.25; Rh 0.00 -1.81 -2.12; Rh -1.56 0.90 -2.12; Rh 1.56 0.90 -2.12; Rh 0.00 0.00 -0.06"}, "minima_on_its_two_sides_in_rev-vdW-DF2": {"outer": {"is": "shallow", "depth_Å": 1.5, "eV_against_the_top_on_the_structures_mesh": -2.11}, "inner": {"is": "deep", "depth_Å": 3.19, "eV_against_the_top_on_the_structures_mesh": -2.29}}}}, "run_times": ["rev-vdW-DF2 single points on a crystal at several volumes in VASP (1 atoms): 361 s on 16 vCPUs (AMD EPYC).", "RPBE single points on a crystal at several volumes in VASP (1 atoms): 28 s on 16 vCPUs (Intel Xeon).", "BEEF-vdW single points on a crystal at several volumes in VASP (1 atoms): 242 s on 16 vCPUs (Intel Xeon).", "r²SCAN+rVV10 single points on a crystal at several volumes in VASP (1 atoms): 82 s on 16 vCPUs (AMD EPYC).", "a search with the learned potential PET-MAD, 6 runs (54 to 55 atoms): 2 to 1,593 s each on 16 vCPUs (AMD EPYC, Intel Xeon).", "rev-vdW-DF2 relaxation of a slab in VASP, with the learned potential PET-MAD choosing the steps, 8 runs (54 to 55 atoms): 822 to 1,322 s each on 16 vCPUs (AMD EPYC, Intel Xeon).", "rev-vdW-DF2 single point on a slab in VASP, with Bader's charges by critic2, 6 runs (54 to 55 atoms): 555 to 1,159 s each on 16 vCPUs (AMD EPYC, Intel Xeon).", "RPBE, BEEF-vdW and r²SCAN+rVV10 single points on a slab in VASP, 6 runs (54 to 55 atoms): 2,144 to 5,826 s each on 16 vCPUs (AMD EPYC, Intel Xeon).", "rev-vdW-DF2 test for spin in VASP (54 atoms): 7,492 s on 16 vCPUs (AMD EPYC).", "rev-vdW-DF2 test for spin, force constants of a guest, and single point without it in VASP, 5 runs (55 atoms): 4,604 to 11,948 s each on 16 vCPUs (AMD EPYC).", "rev-vdW-DF2 search for a saddle in VASP, with the learned potential PET-MAD choosing the steps, 4 runs (55 atoms): 1,793 to 3,015 s each on 16 vCPUs (AMD EPYC, Intel Xeon).", "rev-vdW-DF2 relaxations from a saddle's two sides in VASP, with the learned potential PET-MAD choosing the steps, 2 runs (55 atoms): 3,745 to 3,828 s each on 16 vCPUs (AMD EPYC).", "rev-vdW-DF2 relaxation of a molecule, and its single points in four functionals, in VASP, 2 runs (2 to 5 atoms): 132 to 153 s each on 16 vCPUs (AMD EPYC)."]}